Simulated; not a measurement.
{"formula": "YNbO4", "space_group": "I4_1/a", "property": "Seebeck coefficient against doping and temperature", "of": {"carriers": "holes"}, "method": {"name": "Boltzmann equation at a constant relaxation time, on HSE06's bands with spin–orbit coupling, as our own script fitted them to its levels and r²SCAN's", "program": "The DFT code and BoltzTraP2 26.3.1"}, "notes": ["BoltzTraP2 interpolated the bands from 231 k-points that symmetry leaves distinct, and misses further points near the edges by about 1 meV.", "Each mass is that of one parabolic band with as many holes and the same conductivity or Seebeck coefficient.", "The values without an axis are for grains of all orientations side by side.", "While one sign of carrier conducts, the coefficient depends on how the relaxation time changes with energy, and not on its length. The second set of values has scattering in proportion to the density of states, which in doped crystals missed measurements by more, nearly always falling short, and sometimes had the wrong sign.", "Doping only moves the Fermi level in the static crystal's bands, which is crude at 10²¹ per cm³. Phonon drag and polarons are left out, and whether the crystal can be so doped or so heated isn't calculated.", "The remaining notes are on the crystal's structure and ground state.", "A measured crystal that otherwise matches it is reported with a distortion to a lower symmetry, which the calculated one lacks.", "In a wide-gap oxide of Ti, V, Nb, Ta, Mo or W, the gap in r²SCAN is typically 0 to 15% below the measured edge of absorption, by our tests."], "caution": "Some of these results are doubtful; see the notes after them.", "values": {"net_doping_per_cm3": [1e+18, 1e+19, 1e+20, 1e+21], "seebeck_coefficient_microvolt_per_K": {"300 K": [730, 532, 336, 156], "600 K": [807, 608, 410, 215], "900 K": [841, 643, 444, 247]}, "seebeck_coefficient_with_scattering_by_density_of_states_microvolt_per_K": {"300 K": [644, 446, 256, 110], "600 K": [753, 555, 358, 171], "900 K": [802, 603, 405, 210]}, "seebeck_coefficient_by_axis_microvolt_per_K": {"a": {"300 K": [726, 528, 333, 156], "600 K": [806, 608, 410, 214], "900 K": [841, 643, 444, 246]}, "c": {"300 K": [742, 544, 347, 158], "600 K": [809, 611, 412, 215], "900 K": [842, 643, 445, 247]}}, "conductivity_over_relaxation_time_1e18_per_ohm_m_s": {"300 K": [0.01, 0.1, 1.0, 9.9], "600 K": [0.0087, 0.087, 0.87, 8.3], "900 K": [0.0069, 0.069, 0.69, 6.6]}, "conductivity_over_relaxation_time_by_axis_1e18_per_ohm_m_s": {"a": {"300 K": [0.012, 0.12, 1.2, 11], "600 K": [0.0098, 0.098, 0.97, 9.3], "900 K": [0.0078, 0.078, 0.78, 7.4]}, "c": {"300 K": [0.0075, 0.075, 0.75, 7.5], "600 K": [0.0065, 0.065, 0.65, 6.3], "900 K": [0.0052, 0.052, 0.52, 5.0]}}, "fermi_level_below_the_valence_band_top_eV": {"300 K": [-0.15, -0.09, -0.03, 0.05], "600 K": [-0.36, -0.24, -0.12, 0.01], "900 K": [-0.6, -0.42, -0.24, -0.05]}, "conductivity_mass_in_electron_masses": {"300 K": [2.7, 2.7, 2.7, 2.8], "600 K": [3.2, 3.2, 3.2, 3.4], "900 K": [4.1, 4.1, 4.1, 4.3]}, "seebeck_mass_in_electron_masses": {"300 K": [6.2, 6.2, 6.3, 6.5], "600 K": [5.7, 5.7, 5.6, 5.5], "900 K": [4.9, 4.9, 4.9, 4.7]}, "highest_power_factor_over_relaxation_time_1e10_W_per_m_K2_s": {"300 K": 24, "600 K": 38, "900 K": 40}, "doping_at_that_power_factor_per_cm3": {"300 K": 1e+21, "600 K": 1e+21, "900 K": 1e+21}, "seebeck_coefficient_at_that_power_factor_microvolt_per_K": {"300 K": 156, "600 K": 215, "900 K": 247}, "gap_of_these_bands_eV": 5.46}, "structure": {"origin_choice": 2, "cell": {"a": 5.198, "c": 10.983}, "sites": [["Y", "4a", 0, 0.25, 0.125], ["Nb", "4b", 0, 0.25, 0.625], ["O", "16f", 0.1774, 0, 0.2853]], "relaxed_in": "r²SCAN", "starting_structure": "a calculated one from the Materials Project"}, "ground_state": {"method": "r²SCAN", "program": "dft", "energy_above_hull_meV_per_atom": 0, "magnetic_order": "none"}, "notes_on_the_results": {"notes": ["The bands are r²SCAN's, corrected by a fit to HSE06's own levels at 40 k-points. Near the edges the fit misses a point that is left out of it by about 1 meV, on average.", "The bands have a gap of 5.46 eV, against a gap of 4.36 eV in r²SCAN with spin–orbit coupling.", "Within 0.3 eV of their top, the valence bands have maxima at the zone-boundary point k = (0, 0, 1) (one valley, shared by 2 bands) and at a point near k = (0.36, 0.19, 0) (4 valleys, 0.27 eV lower). Here k is in the reciprocal axes of the conventional cell. Valleys with a barrier of under 15 meV between them count as one.", "The highest power factor is sought among the dopings of 10¹⁷ to 10²¹ per cm³ that give the coefficient the carriers' own sign, and leave the Fermi level within 0.5 eV of the gap. At 300, 600 and 900 K it is still rising at one of those limits."], "on_the_method": {"known_error": "In our only tests with gaps over 1 eV in r²SCAN, on three oxides and TiCoSb, whose gaps reach 2.2 eV, it fell short of all 14 measured coefficients, typically by a third."}}, "run_times": {"this_property": ["r²SCAN+SOC single point with band energies, 6 runs (12 atoms, 75 k-points): from 6 s (bands at 8 k-points) to 18 s (bands at 102 k-points) on 16 vCPUs (AMD EPYC), summing to 62 s.", "Gaussian-process model of a hybrid's correction to the bands, 3 runs: 2 s each on 4 vCPUs (AMD EPYC), summing to 6 s.", "HSE06+SOC single point with band energies, 2 runs (12 atoms, 32 k-points, light settings): 63 s (bands at 14 k-points) and 94 s (bands at 18 k-points) on 16 vCPUs (AMD EPYC).", "BoltzTraP2, band interpolation and Boltzmann transport (12 atoms, 11 bands, 231 irreducible k-points): 10 s on 4 vCPUs (AMD EPYC).", "BoltzTraP2, band interpolation and search for valleys (12 atoms, 11 bands, 231 irreducible k-points): 5 s on 4 vCPUs (AMD EPYC).", "Together these used 60 vCPU-minutes."]}}